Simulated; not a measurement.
{"formula": "SrGeBi", "space_group": "Cmcm", "property": "optical response and colour of a metal", "method": {"name": "r²SCAN+rVV10", "program": "dft", "known_error": "In our tests on 21 metals, its reflectance near 633 nm missed the measured one by 4 percentage points in the median, but by 19 to 28 in copper, TiN and AuAl₂, and in an earlier test by 38 in VN."}, "notes": ["The spectrum is that of independent particles, without local fields or spin–orbit coupling. The free electrons' damping isn't calculated, but taken as 0.1 eV. The transitions between bands are smeared by 0.1 eV, and their lifetimes, which would smooth peaks and dips, are left out.", "A reflectance is a flat surface's at normal incidence, and the colour is that of its mirror reflection in daylight. They and ε are means over polarisations. The film is free-standing and has that mean ε, and the sunlight is AM1.5G. The sphere is far smaller than the wavelength, and a value for a range is a mean over photon energy. The dip is the lowest clear local minimum from 390 to 750 nm, and its place is only rough.", "The lowest plasmon is taken as the first energy at which ε₁ rises through zero with an ε₂ under 2, or under 5 if that zero is sharp. The strongest peak of energy loss can lie far higher. Over 8 eV ε₁ often grazes zero, so the plasmon can be many eV wide, and another zero could have counted. Its energy hasn't been tested against measurement."], "values": {"unscreened_plasma_energy_of_free_electrons_eV": 3.78, "least_unscreened_plasma_energy_over_polarisations_eV": 2.72, "polarisation_of_plasmon_and_onset": "along c", "lowest_plasmon_eV": 12.35, "interband_onset_eV": null, "reflectance_percent": {"450 nm": 46, "550 nm": 46, "633 nm": 54, "650 nm": 55}, "permittivity_at_633_nm": {"ε1": -3.4, "ε2": 12}, "dip_in_reflectance": {"wavelength_nm": 510, "reflectance_percent": 41}, "interband_ε2": {"0.5 eV": 37, "0.75 eV": 50, "1 eV": 46, "1.25 eV": 27, "1.5 eV": 16, "2 eV": 11, "3 eV": 11, "5 eV": 7.5}, "plasmonic_quality_−ε1/ε2_at_633_nm": 0.29, "colour_CIELAB": {"L*": 74, "a*": 7, "b*": 2, "C*": 7}, "sunlight_absorbed_by_an_opaque_piece_percent": 42, "daylight_through_a_10_nm_film_percent": 38, "width_of_hyperbolic_range_eV": 0.0, "absorption_of_a_small_sphere_in_water_um2_per_um3": {"400 to 700 nm": 22, "700 to 1350 nm": 5.9}, "mean_interband_ε2_from_800_to_2500_nm": 37}, "structure": {"cell": {"a": 4.5, "b": 19.058, "c": 4.155}, "sites": [["Sr", "4c", 0, 0.0966, 0.25], ["Ge", "4c", 0, 0.4609, 0.25], ["Bi", "4c", 0, 0.2806, 0.25]], "relaxed_in": "r²SCAN+rVV10", "starting_structure": "a calculated one from the Alexandria database"}, "ground_state": {"method": "r²SCAN+rVV10", "program": "dft", "energy_above_hull_meV_per_atom": 144, "magnetic_order": "none"}, "notes_on_the_results": {"notes": ["The free electrons' plasma energy is 3.78 eV (3.9 along a, 2.7 along b and 4.5 along c). The plasmon is given for light polarised along c, where the crystal conducts best. That polarisation's ε₁ first rises through zero at 0.75 eV, but with an ε₂ of 45 that is too damped to count as a plasmon. The lowest zero that is sharp, or has little loss, is the plasmon at 12.35 eV.", "Up to 8 eV, the mean ε₂ of the transitions between bands has local peaks of 52 at 0.8 eV and 12 at 4.0 eV. For light polarised along c, the ε₂ of the transitions between bands is already over 1 at 0.3 eV, the lowest energy that is looked at, so no onset is given. A clear window, in which it stays under 1 just above the plasmon, is looked for only where the plasmon lies under 5 eV.", "At 633 nm, by axis, ε is −8.0 + 8.4i along a, −3.2 + 14i along b and 0.97 + 13i along c. Depending on the polarisation, it reflects 65% along a, 53% along b and 45% along c, a contrast of 20 points.", "Between 0.5 and 5 eV, a small sphere of it in water absorbs with its most prominent peak at 2.29 eV, where its cross-section for each volume is 24 μm² per μm³ and ε is −2.5 + 6.0i for the polarisation that absorbs most. By 5 eV that cross-section has risen further, to 80. The sphere's plasmon needs ε₁ near −3.5 and a small ε₂.", "From 2.61 eV to 4.03 eV, ε₁ is negative for one polarisation and positive for another, and that is the widest of several such stretches. But to count as hyperbolic it has to be larger in size than ε₂ in both, and no such range is 0.05 eV wide. Within that stretch it comes nearest at 3.85 eV, where ε is 0.71 + 8.6i along a, 7.9 + 13i along b and −5.7 + 10i along c."]}, "run_times": {"this_property": ["r²SCAN+rVV10 single point with independent-particle optics (6 atoms, 360 k-points, 180-point k-mesh for the optics, 99 bands, k·p interpolation between the k-points): 72 s on 4 vCPUs (Intel Xeon)."]}}